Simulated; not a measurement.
{"material": "amorphous Ge₂₆Te₅₆Se₁₈", "family": "selector and phase-change alloys", "design": {"base": "Te", "second": "Se", "second_percent": 18, "third": "Ge", "third_percent": 26, "fourth": null, "fourth_percent": 0}, "nominal_atomic_percent": {"Ge": 26.0, "Se": 18.0, "Te": 56.0}, "method": "One cell of this glass, which learned potentials quenched from the melt and DFT then relaxed. One cell's values scatter about the glass's. The melts were cooled under a load, which was chosen to bring six trial glasses near their measured densities. So fast a quench leaves more disorder than a real glass has, and the composition may really crystallise or unmix. VASP then calculated the cells in r²SCAN+rVV10 at one k-point, without spin. A cell counts as relaxed if no force is over 0.15 eV/Å. A learned potential proposes how the ions follow a strain or a field, and directions in which it slides are pinned. That can leave one cell's modulus a fifth too high. The moduli are Voigt's averages, an upper bound. Neighbours are counted within 0.4 Å of the sum of their covalent radii but not across four-membered rings, and their means are over the atoms. The mean bond length averages each kind of bond's median. The formation energy is from the elements' crystals and molecules, whose runs had their own cutoff and k-meshes, with no correction. The electrons' responses are plain r²SCAN's. The spectrum is of independent electrons on a finer mesh, with the empty bands raised by HSE06's shift. Tauc's line is fitted where α is 100,000 to 400,000 per cm. The index is at 1550 nm, from that spectrum alone. The index leaves out the defects' absorption, below the Tauc gap or under 0.25 eV in r²SCAN. A nearly gapless cell's index can be a fifth from the others'.", "check_against_measurements": {"summary": "Against measurements on chalcogenide films and glasses, this method's mean error, and its root-mean-square error in a change, were: density 3% low and 4% (32 cases, and 1 with no value); Young's modulus 14% low and 20% (32 cases); index 7% high and 11% (18 cases); dielectric constant κ 4% high and 24% (8 cases, and 2 with no value); Tauc gap 22% low and 29% (27 cases). Over amorphous materials of all sorts, they were 1% high and 2% for 50 bond lengths, and 1% high and 13% for 53 coordination numbers. Between like materials the Tauc gap did no better than predicting no change. There were too few cases to judge dielectric constant κ. No formation energy or thermal conductivity was compared.", "properties": {"density": {"bar": "met", "least_change_taken_as_resolved": "10%"}, "Young's modulus": {"bar": "missed, with an error in a change of 20%, against a bar of 13% and 44% for predicting no change", "least_change_taken_as_resolved": "22%"}, "refractive index": {"bar": "missed, with an error in a change of 11%, against a bar of 3.5% and 22% for predicting no change", "least_change_taken_as_resolved": "13%"}, "mean bond length": {"bar": "missed, with an error in a change of 2.7% among films, against a bar of 2% and 22% for predicting no change", "least_change_taken_as_resolved": "4%"}, "mean coordination number": {"bar": "missed, with an error in a change of 13% (15% among films), against a bar of 10% and 69% for predicting no change", "least_change_taken_as_resolved": "17%"}}, "failed": {"Tauc gap, between like materials": "an error in a change of 29%, against a bar of 9% and 24% for predicting no change"}}, "atoms_in_the_cell": {"Ge": 26, "Se": 18, "Te": 56}, "density_g_per_cm3": 5.262, "youngs_modulus_gpa": 20.829, "mean_coordination": 2.56, "mean_bond_length_angstrom": 2.617, "formation_energy_ev_per_atom": -0.002, "refractive_index": 4.219, "tauc_gap_ev": 0.654, "bulk_modulus_gpa": 14.977, "shear_modulus_gpa": 8.212, "hse06_gap_between_levels_at_gamma_ev": 0.546, "failures": ["It gave no response to a field. Its ε∞ was very uneven or far too large, as a level in the gap can make it, and is left out."], "structure_from_the_learned_potential": {"cubic_cell_side_angstrom": 14.837, "positions_angstrom": {"Ge": [[7.487, 9.636, 2.297], [4.266, 12.431, 13.706], [12.655, 1.176, 8.627], [10.896, 2.245, 1.713], [4.246, 8.989, 0.042], [9.725, 6.924, 13.058], [13.328, 0.312, 12.308], [1.082, 8.144, 2.076], [12.088, 9.596, 13.104], [0.72, 4.564, 2.856], [0.681, 8.497, 13.239], [6.314, 6.166, 1.741], [11.025, 14.314, 11.495], [12.495, 8.041, 5.007], [1.966, 5.443, 11.719], [11.379, 9.179, 6.883], [10.794, 7.794, 9.743], [8.113, 2.335, 3.802], [8.82, 12.851, 3.354], [9.395, 0.398, 7.316], [7.415, 13.361, 11.34], [10.284, 11.365, 1.126], [7.599, 3.503, 0.06], [13.521, 2.778, 0.059], [14.616, 10.825, 4.163], [12.716, 5.071, 5.454]], "Se": [[14.273, 6.449, 2.182], [14.104, 9.804, 11.815], [10.597, 2.437, 4.015], [11.818, 4.267, 0.834], [8.011, 12.263, 1.13], [9.139, 13.965, 12.894], [9.845, 9.137, 1.724], [8.559, 5.164, 1.43], [0.308, 9.675, 0.447], [12.598, 0.741, 0.932], [11.11, 12.916, 2.763], [12.824, 9.585, 3.244], [14.332, 6.785, 5.87], [1.636, 9.298, 4.101], [11.909, 11.701, 14.267], [0.25, 6.144, 13.249], [12.731, 8.8, 8.802], [11.147, 6.294, 4.125]], "Te": [[4.027, 11.301, 1.219], [1.928, 12.172, 12.474], [11.106, 5.643, 11.045], [2.954, 5.158, 4.131], [2.525, 13.491, 7.645], [5.351, 0.15, 11.214], [5.831, 11.018, 5.685], [5.521, 13.613, 8.216], [4.581, 10.912, 9.574], [1.649, 1.727, 9.454], [7.291, 7.283, 4.095], [14.159, 11.547, 6.649], [14.235, 14.25, 9.908], [7.406, 5.36, 9.126], [6.739, 8.219, 14.708], [1.184, 3.018, 0.8], [11.957, 0.45, 6.282], [13.941, 3.424, 8.617], [3.149, 9.047, 12.414], [5.039, 14.38, 2.272], [10.437, 1.538, 9.977], [6.963, 7.576, 10.71], [8.188, 2.896, 6.925], [4.963, 3.365, 0.429], [8.521, 10.74, 4.938], [4.398, 6.0, 12.412], [4.49, 4.587, 7.702], [6.778, 9.346, 8.539], [3.464, 7.191, 8.292], [3.46, 13.853, 4.675], [6.293, 11.2, 12.405], [11.406, 11.706, 6.32], [13.266, 2.918, 12.311], [1.122, 6.484, 9.476], [0.985, 14.733, 3.912], [12.053, 7.455, 14.475], [9.304, 7.675, 7.537], [11.979, 12.363, 10.124], [2.163, 3.707, 6.379], [7.969, 3.961, 12.36], [4.913, 0.082, 14.051], [3.177, 6.926, 1.222], [7.741, 14.635, 4.887], [0.484, 14.248, 13.795], [9.873, 9.464, 11.626], [0.08, 12.694, 2.352], [2.833, 10.736, 7.311], [8.55, 1.261, 1.018], [5.249, 3.376, 11.762], [4.649, 2.27, 2.935], [11.461, 4.495, 7.645], [13.99, 3.101, 4.323], [2.14, 2.781, 11.953], [8.322, 12.882, 8.972], [5.697, 1.632, 6.957], [4.908, 8.526, 4.634]]}}, "structure_relaxed_by_dft": {"cubic_cell_side_angstrom": 14.887, "positions_angstrom": {"Ge": [[7.468, 9.715, 2.378], [4.258, 12.558, 13.837], [12.701, 1.096, 8.504], [10.91, 2.318, 1.745], [4.224, 9.027, 0.097], [9.807, 6.991, 13.008], [13.492, 0.269, 12.264], [1.024, 8.103, 2.109], [12.139, 9.633, 13.14], [0.67, 4.513, 2.864], [0.651, 8.491, 13.307], [6.393, 6.18, 1.793], [11.157, 14.356, 11.578], [12.498, 8.015, 4.945], [2.002, 5.473, 11.702], [11.447, 9.18, 6.836], [10.901, 7.827, 9.74], [8.056, 2.49, 3.782], [8.874, 12.951, 3.349], [9.51, 0.246, 7.234], [7.457, 13.612, 11.595], [10.307, 11.379, 1.129], [7.705, 3.563, 14.868], [13.564, 2.757, 0.034], [14.618, 10.828, 4.1], [12.707, 5.019, 5.483]], "Se": [[14.286, 6.378, 2.12], [14.176, 9.813, 11.855], [10.518, 2.727, 4.016], [11.809, 4.268, 0.692], [8.034, 12.303, 1.145], [9.287, 14.192, 13.057], [9.831, 9.186, 1.811], [8.657, 5.322, 1.259], [0.269, 9.644, 0.471], [12.592, 0.774, 1.005], [11.171, 12.929, 2.752], [12.838, 9.576, 3.172], [14.326, 6.757, 5.828], [1.558, 9.256, 4.161], [11.929, 11.724, 14.32], [0.291, 6.135, 13.286], [12.816, 8.839, 8.766], [11.134, 6.236, 4.127]], "Te": [[4.001, 11.336, 1.263], [1.939, 12.173, 12.579], [11.29, 5.691, 11.063], [2.872, 5.222, 4.129], [2.498, 13.417, 7.622], [5.376, 0.335, 11.398], [5.799, 11.006, 5.816], [5.611, 13.573, 8.304], [4.722, 10.922, 9.74], [1.663, 1.69, 9.47], [7.346, 7.347, 4.159], [14.114, 11.583, 6.546], [14.296, 14.222, 9.857], [7.449, 5.315, 9.357], [6.707, 8.248, 14.825], [1.178, 2.917, 0.855], [12.039, 0.434, 6.111], [13.964, 3.367, 8.642], [3.121, 9.097, 12.511], [4.977, 14.619, 2.343], [10.486, 1.382, 9.916], [7.141, 7.664, 10.781], [8.142, 2.711, 7.207], [5.055, 3.552, 0.203], [8.472, 10.854, 5.011], [4.477, 6.172, 12.299], [4.426, 4.442, 7.665], [6.769, 9.33, 8.509], [3.528, 7.068, 8.276], [3.387, 13.984, 4.855], [6.397, 11.436, 12.728], [11.347, 11.729, 6.326], [13.429, 2.868, 12.301], [1.149, 6.503, 9.471], [0.846, 14.722, 4.064], [12.047, 7.527, 14.541], [9.384, 7.666, 7.561], [12.05, 12.34, 10.235], [2.141, 3.632, 6.326], [8.266, 3.864, 12.323], [4.814, 0.19, 14.216], [3.132, 6.932, 1.197], [7.801, 14.771, 4.838], [0.535, 14.346, 13.846], [9.966, 9.52, 11.6], [0.136, 12.733, 2.347], [2.722, 10.628, 7.77], [8.522, 1.339, 1.174], [5.53, 3.622, 11.482], [4.439, 2.471, 2.732], [11.484, 4.449, 7.7], [14.022, 3.033, 4.361], [2.305, 2.818, 11.894], [8.282, 12.996, 9.227], [5.671, 1.406, 6.873], [4.909, 8.605, 4.527]]}}, "run_times": ["melt and quench on a learned NEP in LAMMPS, and an anneal on PET-MAD-S 1.6, 6 runs (100 atoms): 865 to 979 s each on 4 vCPUs (AMD EPYC, Intel Xeon).", "r²SCAN+rVV10 relaxation in VASP, 6 runs (100 atoms): 623 to 1,813 s each on 16 vCPUs (AMD EPYC, Intel Xeon).", "r²SCAN response to a field in VASP, with no result, 2 runs: 122 to 12,074 s each on 16 vCPUs (AMD EPYC).", "r²SCAN+rVV10 elastic constants in VASP, 6 runs (100 atoms): 952 to 4,220 s each on 16 vCPUs (AMD EPYC).", "HSE06 levels in VASP, 4 runs (100 atoms): 174 to 310 s each on 16 vCPUs (AMD EPYC, Intel Xeon).", "r²SCAN optical spectrum in VASP, 4 runs (100 atoms): 652 to 901 s each on 16 vCPUs (AMD EPYC, Intel Xeon).", "r²SCAN response to a field in VASP, 2 runs (100 atoms): 3,014 to 3,652 s each on 16 vCPUs (AMD EPYC).", "r²SCAN+rVV10 force constants in VASP, 2 runs (100 atoms): 642 to 811 s each on 16 vCPUs (AMD EPYC)."]}